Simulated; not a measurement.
{"formula": "Tl6MoO12", "space_group": "R-3", "property": "band gap", "method": {"name": "HSE06, without phonons or spin–orbit coupling, but for the values that name the coupling", "program": "dft", "known_error": "In our tests on 150 semiconductors to which it gave 1 to 4 eV, HSE06 missed the measured gap by 0.3 eV on average, and was up to about 1 eV too narrow in ionic ones."}, "notes": ["The change that spin–orbit coupling makes to the gap is from HSE06 made self-consistent with it.", "Coordinates of k are in the reciprocal axes of the conventional cell."], "structure": {"cell": {"a": 9.762, "c": 9.397}, "sites": [["Tl", "18f", 0.0421, 0.2561, 0.652], ["Mo", "3a", 0, 0, 0], ["O", "18f", 0.0201, 0.2225, 0.397], ["O", "18f", 0.0251, 0.175, 0.8862]], "relaxed_in": "r²SCAN", "starting_structure": "a calculated one from the Alexandria database"}, "values": {"band_gap_eV": 1.45, "gap_type": "direct", "valence_top_at": "Γ", "conduction_bottom_at": "Γ", "least_direct_gap_eV": 1.45, "band_gap_with_spin_orbit_eV": 1.45, "least_direct_gap_with_spin_orbit_eV": 1.45}, "ground_state": {"method": "r²SCAN", "program": "dft", "energy_above_hull_meV_per_atom": 11, "band_gap_eV": 0.65, "band_gap_with_spin_orbit_eV": 0.64, "magnetic_order": "none"}, "notes_on_the_results": {"notes": ["The valence bands are as high at a point near k = (0.17, 0, 0.13), to within 0.01 eV."]}, "run_times": {"this_property": ["HSE06 single point with band energies, 2 runs (19 atoms): 24 s (3×3×3 k-mesh, bands at 1 k-point) and 48 s (81 k-points, bands at 5 k-points) on 16 vCPUs (Intel Xeon).", "HSE06+SOC single point with band energies (19 atoms, 3×3×3 k-mesh, bands at 1 k-point): 1.9 min on 32 vCPUs (Intel Xeon).", "Together these used 80 vCPU-minutes."]}}